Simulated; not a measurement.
{"formula": "LuMoO4Br", "space_group": "P-1", "property": "surface energy and band edges", "of": {"face": "(0 1 0)", "termination": "OBr, with LuO at 0.76 Å beneath it as cut"}, "method": {"name": "r²SCAN on a slab, with HSE06 for the band edges that are marked so", "program": "dft", "known_error": "In our tests on ten faces, ionisation energies were on average 0.4 eV off in HSE06 and 0.8 in r²SCAN, and up to 1.1 and 1.7 too low (MgO), and seven faces' affinities 0.3 and 0.4 eV off on average, and up to 0.9 and 1.2; the surface energy is untested."}, "notes": ["The cut isn't flat, but goes round some atoms.", "The cut breaks 5.7 Lu–O (2.23 to 2.24 Å) and 2.9 Lu–Br (2.89 Å) bonds per nm², for the two new faces together.", "The slab is bare and stoichiometric. A learned potential (PET-OMat) chose its cut and starting positions, from which r²SCAN relaxed it, with its middle held. A reconstruction may have been missed.", "The remaining notes are on the crystal's structure and ground state.", "The gap in r²SCAN is typically 20 to 30% too narrow, by our tests."], "structure": {"cell": {"a": 6.898, "b": 7.149, "c": 10.682, "alpha": 102.41, "beta": 108.07, "gamma": 95.56}, "sites": [["Lu", "2i", 0.1231, 0.3335, 0.2339], ["Lu", "2i", 0.1693, 0.0949, 0.7308], ["Mo", "2i", 0.2249, 0.8171, 0.1342], ["Mo", "2i", 0.2713, 0.582, 0.6269], ["O", "2i", 0.0893, 0.0093, 0.1859], ["O", "2i", 0.1546, 0.625, 0.1992], ["O", "2i", 0.1569, 0.7754, 0.7043], ["O", "2i", 0.1517, 0.7365, 0.9571], ["O", "2i", 0.1669, 0.5006, 0.4477], ["O", "2i", 0.2295, 0.3877, 0.6969], ["O", "2i", 0.4622, 0.3468, 0.331], ["O", "2i", 0.4932, 0.8952, 0.204], ["Br", "2i", 0.2345, 0.9881, 0.4776], ["Br", "2i", 0.3132, 0.2782, 0.0148]], "relaxed_in": "r²SCAN", "starting_structure": "a calculated one from the Materials Project", "slab": {"atoms": 84, "thickness_A": 20.6, "surface_cell": {"a": 6.9, "b": 10.68, "gamma": 71.9}}}, "values": {"surface_energy_J_per_m2": 0.39, "ionisation_energy_eV": 6.81, "electron_affinity_eV": 4.54, "ionisation_energy_hse06_eV": 7.27, "electron_affinity_hse06_eV": 4.25, "gap_at_face_eV": 2.28, "tensile_surface_stress_averaged_over_directions_N_per_m": 0.8, "outer_atoms_move_out_from_slab_middle_A": {"O": -0.17, "Br": 0.12}}, "ground_state": {"method": "r²SCAN", "program": "dft", "energy_above_hull_meV_per_atom": 0, "magnetic_order": "none"}, "run_times": {"this_property": ["The learned potential PET-OMat, first guess at the structure, which DFT may not use (28 atoms): 10 s on 4 vCPUs (AMD EPYC).", "The learned potential PET-OMat, screening and relaxations of candidate slabs, 4 runs: from 3.0 min (at most 128 atoms, 1 face) to 15 min (at most 128 atoms, 14 faces) on 16 vCPUs (AMD EPYC), summing to 27 min.", "r²SCAN relaxation in a fixed cell, 8 runs (cell with vacuum): from 51 s (56 atoms, 6 k-points, 8 steps) to 2.4 min (84 atoms, 6 k-points, 9 steps) on 16 vCPUs (Intel Xeon), summing to 13 min.", "r²SCAN single point, 15 runs: from 8 s (28 atoms, 24 k-points) to 64 s (84 atoms, 6 k-points, cell with vacuum) on 16 vCPUs (Intel Xeon), summing to 7.0 min.", "r²SCAN single point with band energies, 5 runs: from 13 s (28 atoms, 24 k-points, bands at 1 k-point) to 2.9 min (84 atoms, 6 k-points, bands at 17 k-points, cell with vacuum) on 16 vCPUs (Intel Xeon), summing to 9.2 min.", "r²SCAN single point with band energies (28 atoms, 18 k-points, bands at 1 k-point): 32 s on 4 vCPUs (Intel Xeon).", "HSE06 single point with band energies (28 atoms, 24 k-points, bands at 2 k-points): 72 s on 32 vCPUs (Intel Xeon).", "HSE06 single point, 4 runs (56 atoms, 4 k-points, cell with vacuum): 85 s to 2.3 min each on 16 vCPUs (Intel Xeon), summing to 7.5 min.", "Together these used 18 vCPU-hours.", "These runs were for 4 cuts of its faces together."]}}